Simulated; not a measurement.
{"formula": "Mg2ZrIr3", "space_group": "Cmmm", "property": "optical response and colour of a metal", "method": {"name": "r²SCAN", "program": "dft", "known_error": "In our tests on 21 metals, its reflectance near 633 nm missed the measured one by 4 percentage points in the median, but by 19 to 28 in copper, TiN and AuAl₂, and in an earlier test by 38 in VN."}, "notes": ["The spectrum is that of independent particles, without local fields or spin–orbit coupling. The free electrons' damping isn't calculated, but taken as 0.1 eV. The transitions between bands are smeared by 0.1 eV, and their lifetimes, which would smooth peaks and dips, are left out.", "A reflectance is a flat surface's at normal incidence, and the colour is that of its mirror reflection in daylight. They and ε are means over polarisations. The film is free-standing and has that mean ε, and the sunlight is AM1.5G. The sphere is far smaller than the wavelength, and a value for a range is a mean over photon energy.", "The lowest plasmon is taken as the first energy at which ε₁ rises through zero with an ε₂ under 2, or under 5 if that zero is sharp. The strongest peak of energy loss can lie far higher. Over 8 eV ε₁ often grazes zero, so the plasmon can be many eV wide, and another zero could have counted. Its energy hasn't been tested against measurement."], "structure": {"cell": {"a": 4.49, "b": 13.444, "c": 6.261}, "sites": [["Mg", "2a", 0, 0, 0], ["Mg", "2d", 0, 0, 0.5], ["Mg", "4i", 0, 0.3321, 0], ["Zr", "4j", 0, 0.3383, 0.5], ["Ir", "4l", 0, 0.5, 0.2414], ["Ir", "8n", 0, 0.1669, 0.246]], "relaxed_in": "r²SCAN", "starting_structure": "a calculated one from the Alexandria database"}, "values": {"unscreened_plasma_energy_of_free_electrons_eV": 5.63, "least_unscreened_plasma_energy_over_polarisations_eV": 5.56, "polarisation_of_plasmon_and_onset": "none, as they are those of the mean ε", "lowest_plasmon_eV": 15.85, "interband_onset_eV": null, "reflectance_percent": {"450 nm": 46, "550 nm": 53, "633 nm": 57, "650 nm": 58}, "permittivity_at_633_nm": {"ε1": -3.5, "ε2": 19}, "interband_ε2": {"0.5 eV": 37, "0.75 eV": 17, "1 eV": 17, "1.25 eV": 23, "1.5 eV": 27, "2 eV": 18, "3 eV": 12, "5 eV": 11}, "plasmonic_quality_−ε1/ε2_at_633_nm": 0.19, "colour_CIELAB": {"L*": 78, "a*": 1, "b*": 7, "C*": 7}, "sunlight_absorbed_by_an_opaque_piece_percent": 41, "daylight_through_a_10_nm_film_percent": 27, "width_of_hyperbolic_range_eV": 0.0, "absorption_of_a_small_sphere_in_water_um2_per_um3": {"400 to 700 nm": 17, "700 to 1350 nm": 5.6}, "mean_interband_ε2_from_800_to_2500_nm": 22}, "ground_state": {"method": "r²SCAN", "program": "dft", "energy_above_hull_meV_per_atom": 0, "magnetic_order": "none"}, "notes_on_the_results": {"notes": ["The free electrons' plasma energy is 5.63 eV (5.7 along a, 5.6 along b and 5.6 along c). The mean ε₁ first rises through zero at 1.20 eV, but with an ε₂ of 23 that is too damped to count as a plasmon. The lowest zero that is sharp, or has little loss, is the plasmon at 15.85 eV.", "Up to 8 eV, the mean ε₂ of the transitions between bands has a local peak of 29 at 1.4 eV. It is already over 1 at 0.3 eV, the lowest energy that is looked at, so no onset is given. A clear window, in which it stays under 1 just above the plasmon, is looked for only where the plasmon lies under 5 eV.", "At 633 nm, depending on the polarisation, it reflects 56% along a, 55% along b and 59% along c, a contrast of 4 points.", "The absorption of a small sphere of it in water has no strong, clear peak between 0.5 and 5 eV, but rises to 47 μm² per μm³ by 5 eV. The sphere's plasmon needs ε₁ near −3.5 and a small ε₂.", "From 2.49 eV to 3.13 eV, ε₁ is negative for one polarisation and positive for another, and that is the widest of several such stretches. But to count as hyperbolic it has to be larger in size than ε₂ in both, and no such range is 0.05 eV wide. Within that stretch it comes nearest at 2.77 eV, where ε is 0.73 + 12i along a, 0.14 + 13i along b and −0.81 + 13i along c."]}, "run_times": {"this_property": ["r²SCAN single point with independent-particle optics (12 atoms, 320 k-points, 80-point k-mesh for the optics, 182 bands, k·p interpolation between the k-points): 80 s on 4 vCPUs (AMD EPYC 9R45)."]}}